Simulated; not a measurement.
{"formula": "C16H16I2O14Zn2", "space_group": "C2", "property": "surface energy and band edges", "of": {"face": "(1 0 -1)", "termination": "O (out of HO), with O (out of HO) at 0.20 Å, 2 H at 0.31 Å, C (out of COI) at 0.56 Å, OI (out of COI) at 0.77 Å, H (out of HO) at 1.18 Å, H (out of HO) at 1.37 Å and CH at 1.64 Å beneath it as cut"}, "method": {"name": "r²SCAN+rVV10 on a slab, with HSE06 for the band edges that are marked so", "program": "dft", "known_error": "In our tests on ten faces, ionisation energies were on average 0.4 eV off in HSE06 and 0.8 in r²SCAN, and up to 1.1 and 1.7 too low (MgO), and seven faces' affinities 0.3 and 0.4 eV off on average, and up to 0.9 and 1.2; the surface energy is untested."}, "notes": ["The band edges are the crystal's own, and leave out the face's states in the gap.", "The cut isn't flat, but goes round some atoms.", "The cut breaks 2.9 Zn–O (2.09 to 2.30 Å) bonds per nm², besides 4.4 H···O (1.75 to 1.95 Å) hydrogen bonds, for the two new faces together.", "The slab is bare and stoichiometric. A learned potential (PET-OMat) chose its cut and starting positions, from which r²SCAN+rVV10 relaxed it, with its middle held. A reconstruction may have been missed.", "The values leave out spin–orbit coupling.", "The remaining notes are on the crystal's structure and ground state.", "The gap in r²SCAN+rVV10 is typically 20 to 30% too narrow, by our tests."], "caution": "Some of these results are doubtful; see the notes after them.", "structure": {"cell": {"a": 10.79, "b": 9.592, "c": 11.205, "beta": 98.89}, "sites": [["Zn", "2a", 0, 0.0063, 0], ["Zn", "2a", 0, 0.4265, 0], ["H", "4c", 0.0567, 0.8098, 0.3663], ["H", "4c", 0.1052, 0.1, 0.7731], ["H", "4c", 0.1141, 0.6718, 0.0384], ["H", "4c", 0.147, 0.3261, 0.8503], ["H", "4c", 0.1706, 0.5891, 0.1523], ["H", "4c", 0.1624, 0.1868, 0.6785], ["H", "4c", 0.1752, 0.0171, 0.3066], ["H", "4c", 0.2142, 0.455, 0.9213], ["C", "4c", 0.0268, 0.7453, 0.6463], ["C", "4c", 0.0452, 0.6505, 0.5568], ["C", "4c", 0.0835, 0.8517, 0.8486], ["C", "4c", 0.1126, 0.7583, 0.7518], ["C", "4c", 0.1522, 0.5667, 0.5763], ["C", "4c", 0.1756, 0.1978, 0.1273], ["C", "4c", 0.2214, 0.6775, 0.7673], ["C", "4c", 0.2407, 0.5805, 0.6797], ["O", "4c", 0.0127, 0.9575, 0.8209], ["O", "4c", 0.0956, 0.5969, 0.0924], ["O", "4c", 0.1076, 0.3019, 0.1313], ["O", "4c", 0.133, 0.4152, 0.8886], ["O", "4c", 0.1254, 0.8254, 0.9572], ["O", "4c", 0.1692, 0.1697, 0.764], ["O", "4c", 0.1621, 0.1032, 0.0469], ["I", "4c", 0.1813, 0.4178, 0.4461]], "relaxed_in": "r²SCAN+rVV10", "starting_structure": "a measured one from the Crystallography Open Database", "slab": {"atoms": 250, "thickness_A": 20.9, "surface_cell": {"a": 9.59, "b": 14.3, "gamma": 90.0}}}, "values": {"surface_energy_J_per_m2": 0.3, "ionisation_energy_eV": 6.96, "electron_affinity_eV": 3.48, "ionisation_energy_hse06_eV": 7.4, "electron_affinity_hse06_eV": 3.15, "gap_at_face_eV": 2.95, "filled_surface_states_above_valence_top_eV": 0.53, "tensile_surface_stress_averaged_over_directions_N_per_m": -0.3, "outer_atoms_move_out_from_slab_middle_A": {"O": -0.36}}, "ground_state": {"method": "r²SCAN+rVV10", "program": "dft", "energy_above_hull_meV_per_atom": 155, "magnetic_order": "none"}, "notes_on_the_results": {"notes": ["Relaxing moves O atoms by up to 1.6 Å, so the values are of a face that has rearranged, and may no longer end as it was cut."]}, "run_times": {"this_property": ["The learned potential PET-OMat, first guess at the structure, which DFT may not use (50 atoms): 21 s on 4 vCPUs (AMD EPYC).", "The learned potential PET-OMat, screening and relaxations of candidate slabs, 8 runs: from 10 s (at most 128 atoms) to 13 min (at most 200 atoms, 7 faces) on 16 vCPUs, summing to 48 min.", "r²SCAN+rVV10 single point, 18 runs: from 10 s (50 atoms, 30 k-points) to 11 min (150 atoms, 40 k-points, cell with vacuum) on 16 vCPUs, summing to 48 min.", "r²SCAN+rVV10 relaxation in a fixed cell, 3 runs (4 k-points, cell with vacuum): from 2.1 min (150 atoms, 11 steps) to 5.9 min (250 atoms, 17 steps) on 16 vCPUs (Intel Xeon), summing to 10 min.", "r²SCAN+rVV10 single point with band energies, 3 runs: from 6 s (50 atoms, 12 k-points, bands at 1 k-point) to 2.5 min (250 atoms, 6 k-points, bands at 12 k-points, cell with vacuum) on 16 vCPUs, summing to 2.9 min.", "HSE06 single point with band energies (50 atoms, 12 k-points, bands at 3 k-points): 74 s on 16 vCPUs (Intel Xeon).", "HSE06 single point (150 atoms, 2 k-points, cell with vacuum): 85 s on 16 vCPUs (AMD EPYC).", "Together these used 30 vCPU-hours.", "These runs were for 6 cuts of its faces together."]}}